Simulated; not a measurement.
{"formula": "Nb6C5", "space_group": "C2/m", "property": "core-level shift in X-ray photoemission", "of": {"line": "C 1s", "reference": "graphite, in space group 194"}, "method": {"name": "r²SCAN without spin–orbit coupling, with a core electron lifted to the Fermi level on one atom in a supercell of 55 atoms, and the valence electrons relaxed (ΔSCF). Our own script subtracts the reference crystal's result", "program": "VASP 6.6.1", "known_error": "In our tests on 43 lines of metals it missed the measured shifts by 0.3 eV on average, and Pd's and Pt's in intermetallics were about 0.6 too high."}, "notes": ["The sites of C are numbered as the structure lists them, and a value without a site is the mean over its atoms.", "A positive shift is a higher binding energy than the reference's. The initial-state part is from the level's depth in the ground state, and the screening part is positive where the hole is screened less well than in the reference. Satellites, vibrations and surfaces are left out.", "The level's depth is from the crystal's own cell, and the screening part from two runs of the supercell with the same settings, with the hole and without. There the hole's atom is a species of its own, and the others may have softer PAW files.", "The reference was calculated at its measured structure."], "caution": "The crystal's structure or ground state is in some doubt; see the notes after the results.", "structure": {"cell": {"a": 5.491, "b": 9.49, "c": 5.48, "beta": 109.68}, "sites": [["Nb", "4i", 0.2356, 0, 0.7645], ["Nb", "8j", 0.2405, 0.1766, 0.2465], ["C", "2a", 0, 0, 0], ["C", "4g", 0, 0.3331, 0], ["C", "4h", 0, 0.1647, 0.5]], "relaxed_in": "r²SCAN", "starting_structure": "a measured one from the Crystallography Open Database"}, "values": {"binding_energy_from_the_fermi_level_eV": 282.95, "binding_energy_shift_eV": -1.45, "initial_state_part_eV": -0.17, "screening_part_eV": -1.27, "binding_energy_from_the_fermi_level_by_site_eV": {"C1": 283.04, "C2": 283.03, "C3": 282.83}, "binding_energy_shift_by_site_eV": {"C1": -1.36, "C2": -1.37, "C3": -1.57}, "initial_state_part_by_site_eV": {"C1": -0.08, "C2": -0.11, "C3": -0.28}, "screening_part_by_site_eV": {"C1": -1.28, "C2": -1.26, "C3": -1.29}, "counted_from": "the Fermi level", "reference_counted_from": "the Fermi level"}, "ground_state": {"method": "r²SCAN", "program": "our DFT code", "energy_above_hull_meV_per_atom": 0, "magnetic_order": "none"}, "notes_on_the_results": {"notes": ["The remaining notes are on the crystal's structure and ground state.", "Learned potentials relaxed some other structures of this formula and put them higher, and DFT didn't calculate them, so one may still be lower."]}, "run_times": {"this_property": ["VASP, r²SCAN ground state with its core levels, 2 runs: 23 s (4 atoms, 7,290 k-points) and 4.5 min (11 atoms, 9×9×9 k-mesh) on 16 vCPUs (AMD EPYC).", "VASP, r²SCAN ΔSCF core-level binding energy from a ground state and a core-hole run, 4 runs (48 k-points): from 6.3 min (96 atoms) to 15 min (55 atoms) on 16 vCPUs, summing to 46 min.", "Together these used 14 vCPU-hours.", "Its runs, timed or not, include those on its reference."]}}